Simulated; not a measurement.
{"defect": "interstitial H", "place": "4.9 Å into the amorphous ZrO₂ from interface 2, the first interface of SiO₂ with ZrO₂", "stack": "ZrO₂/SiO₂ on Si(001)", "series": ["interstitial H in a stack of ZrO₂/SiO₂ on Si(001), by its depth at interface 3, the second interface of SiO₂ with ZrO₂"], "model": "The clean cell has 289 atoms and is 10.9 × 10.9 Å in the plane. It repeats 16 Å of Si, 6 Å of amorphous SiO₂, 10 Å of amorphous ZrO₂ and 6 Å of amorphous SiO₂, with no vacuum. The cell is a periodic stack of 16 Å of Si(001), at its own r²SCAN lattice in the plane, and 10 Å of amorphous ZrO₂, of about 5.5 g/cm³, with 6 Å of amorphous SiO₂ between them on each side. The channel's two faces have 24 Si–O and 4 Si–H bonds, and 2 Si–Si between their own atoms. The film has just enough oxygen to close every shell. The learned potentials NEP89 and PET-MAD melted the film and cooled it over about 160 ps, with restraints that kept the faces' chosen bonds, the layers and a small dipole, and kept it from crystallising. It was chosen from several such quenches for a clean gap and a weak field in the channel, in r²SCAN, as HfO₂/SiO₂ on Si(001), whose elements were then changed. r²SCAN made and undid 12 defects in it, to let it settle, and relaxed its atoms and its period. A real interface has many local structures, and this is only one model.", "method": "Plane-wave PAW DFT in our DFT code, with waves that fade out about a cutoff of 510 eV and end at 561, the one k-point (¼, ¼, ¼) and 0.01 eV of Gaussian smearing. The meta-GGA r²SCAN and the screened hybrid HSE06 each relaxed all the atoms, at a fixed lattice. The learned potential PET-MAD, which knows no charge, relaxed 70 starts near this site and proposed 27 forms. Rough neutral single points, and then the relaxed states' orbitals, suggested which charges could be stable with the Fermi level between about -1.6 and 1.9 eV on HSE06's scale below. No charge past ±4 was tried, nor past ±2 in a cell that differs from the clean one only by an O atom or an added H. r²SCAN relaxed the likeliest forms, and some that were built by rule, with the charge +1, 0 or −1. In each charge that it held, it also relaxed any new form among the lowest two that another learned potential found from those forms and 32 or more distortions. That search had two rounds, whose starts and forms are counted together, repeats included. The second had more and other distortions, and handed up to twice as many forms to r²SCAN. HSE06 relaxed the lowest of them and further starts, with the charge +1, 0 or −1. Each charge's lowest state was then solved again, in every functional, with a free spin and a search for lower electronic states. A charge counts only if it stays at the defect. Its periodic images are removed by this study's own solution of Komsa and Pasquarello's model, with a Gaussian charge and a fitted dipole between layers of calculated permittivity, lined up at the far atoms. As a check, HSE06 relaxed each state again in a cell of twice the area, without that search. A layer's band edges are calculated apart, in the same functional on a k-mesh, and lined up by the potential at its inner atoms. They are the bulk material's, and lack a thin layer's confinement, though a monolayer's are those of the lone sheet. A crystal's have r²SCAN's shift from spin–orbit coupling, which nothing else has, and a glass's lie in the tails of its bands. No energy has vibrations or temperature.", "known_errors": "Against 10 measured levels of dangling bonds at Si and SiC under SiO₂, HSE06 was 0.58 eV off on average (28% of the gap). That failed our check, as it did no better between like cases than predicting no change. On Si its +1/0 levels were on average 0.31 eV too low (28%), and its 0/−1 levels 0.13 eV too high (12%). On SiC those of a C adatom over a second-layer C, which may not be the measured centre, were 2.01 eV too high (62%). Against 46 measured levels of main-group defects in bulk crystals, placed in the middle of such stacks' channels, HSE06 gave a value for 43, and was 0.13 eV off on average (7% of the gap). That missed our marks, but beat predicting no change between like cases. Against 24 measured levels of transition metals placed likewise, HSE06 was 0.18 eV off on average (13% of the gap). That passed our check. Against 9 measured levels in insulators, which are less surely assigned, HSE06 gave a value for 7, and was 0.54 eV off on average (8% of the insulator's calculated gap), mostly too low. That missed our marks, but beat predicting no change between like cases. Against 36 measured valence offsets at insulators, HSE06 was 0.73 eV off on average (36% of their size), mostly too low. That missed our marks, but beat predicting no change between like cases. HSE06's isotropic hyperfine couplings were a median of 22% from 9 measured ones. That missed our marks, but beat predicting no change between like cases. This stack's HSE06 barrier for holes from Si into amorphous SiO₂, as a mean over its interfaces, is 0.61 eV (14%) under the median of 4 laboratories' measurements. This stack's HSE06 barrier for electrons from the valence edge of Si into amorphous SiO₂, as a mean over its interfaces, is 0.63 eV (15%) under the median of 2 laboratories' measurements. A 4×4 k-mesh moved r²SCAN's formation energies of seven defects by up to 0.03 eV (about 1%) in a stack on Si that is 12 Å wide, and a Si vacancy's by 0.18 eV (about 5%) in one of 11 Å. The search for forms had one round unless the method says two, and it can miss a lower one, above all in a glass. After one round, a harder search put some charge over 0.1 eV lower in r²SCAN in 18 of 70 random defects, by 0.55 eV on average (19% of those formation energies) and up to 1.3. After two, a third round did so in 8 of 50 others, by 0.47 eV on average (23% of those formation energies) and up to 1.0. A state with fewer than two unpaired electrons had our DFT code's light search for lower electronic states, and its standard one lowered none of 180 such states. In 139 defects, VASP's r²SCAN levels on the same structures differed by 0.02 eV on average (0.8% of the first layer's HSE06 gap).", "notes": ["In charge −1 the atoms ended in different forms in HSE06 and r²SCAN, so part of their difference is one of structure.", "The defect may have further levels in its own layer's wider gap, since a charge whose orbital lies in the bands of Si can't be kept on it here."], "conventions": "Edges, levels and orbitals count from each functional's own valence edge of Si, where that layer comes nearest to the defect. A formation energy has the Fermi level there, and exchanges atoms with H₂ molecules. Atoms keep their numbers in the clean stack. The near atoms' places count from the defect's centre, with z across the layers. Each is at its periodic image nearest that, so a bond may cross the cell's edge. An IAO charge is an atom's charge in our DFT code's intrinsic atomic orbitals. A distortion includes any shift of whole layers against each other, which so small a cell can exaggerate.", "band_edges_eV": {"HSE06": {"Si": {"valence": 0.0, "conduction": 1.13}, "amorphous SiO₂": {"valence": -3.5, "conduction": 3.97}, "amorphous ZrO₂": {"valence": -3.21, "conduction": 1.86}}, "HISS": {"Si": {"valence": 0.0, "conduction": 1.41}, "amorphous SiO₂": {"valence": -4.02, "conduction": 4.52}, "amorphous ZrO₂": {"valence": -3.63, "conduction": 2.23}}, "TASK": {"Si": {"valence": 0.0, "conduction": 1.0}, "amorphous SiO₂": {"valence": -3.26, "conduction": 5.24}, "amorphous ZrO₂": {"valence": -2.97, "conduction": 1.71}}, "r²SCAN": {"Si": {"valence": 0.0, "conduction": 0.76}, "amorphous SiO₂": {"valence": -2.89, "conduction": 3.47}, "amorphous ZrO₂": {"valence": -2.74, "conduction": 1.26}}, "G₀W₀ from HSE06, in the bulk crystal, on HSE06's scale, with no like correction to the defect's levels": {"known_error": "G₀W₀'s edges aren't shown to be better than the hybrids'. It has no vertex terms or vibrations, its gap of Si is 1.41 eV, or 26% over the 1.12 measured at room temperature, and a start from r²SCAN made seven crystals' gaps 6 to 15% narrower.", "Si": {"valence": -0.55, "conduction": 0.86}}}, "lowest held charges as the Fermi level rises through the gap of Si": {"HSE06": ["+1", "−1"], "HISS": ["+1", "−1"], "TASK": ["−1"], "r²SCAN": ["−1"]}, "charge_transition_levels": [{"charges": "+1/−1", "eV": {"HSE06": 0.29, "HISS": 0.44, "TASK": -0.07, "r²SCAN": -0.01}, "against Si": {"in the gap": ["HSE06", "HISS"], "under the valence edge": ["TASK", "r²SCAN"]}, "in_HSE06": {"both_charges_can_be_the_lowest": true, "note": "The two charges differ in their bonds, so the distortion and any relaxation energy include that rebonding, which may have a barrier.", "from the edges of Si, eV": {"over_valence": 0.29, "under_conduction": 0.83}, "from the edges of amorphous SiO₂, eV": {"over_valence": 3.8, "under_conduction": 3.68}, "from the edges of amorphous ZrO₂, eV": {"over_valence": 3.5, "under_conduction": 1.56}, "eV in a cell of twice the area": 0.3}}], "charge_states": [{"charge": "+1", "formation_energy_eV": {"HSE06": 0.17, "HISS": 0.02, "r²SCAN": 0.49}, "in_HSE06": {"net_spin_moment_mu_B": 0, "atoms": [{"atom": "H290", "bonds_angstrom": {"O142": 0.979}, "iao_charge": 0.38}], "new_bonds_angstrom": {"O142–H290": 0.98}, "largest_move_of_a_host_atom_angstrom": {"within 5 Å": 0.28, "beyond": 0.1}, "included_correction_for_periodic_images_eV": -0.16, "near_atoms_angstrom": {"H290": [0.0, 0.0, 0.0], "O142": [0.49, -0.74, -0.42], "O193": [0.42, 1.63, 0.73], "O288": [-0.79, -0.8, 2.0], "Zr123": [2.41, 0.42, -0.04], "O238": [-2.27, -1.16, -0.35], "Zr255": [-1.1, -1.33, -1.95], "Zr168": [0.47, -2.37, 1.13], "O247": [2.03, -1.01, 1.67], "O277": [-0.19, 0.37, -2.81], "Zr204": [-0.24, 1.15, 2.63], "O128": [-2.33, 1.53, -0.85], "O196": [-0.42, -3.17, -0.86], "O265": [2.65, 0.2, -2.06], "Zr174": [0.78, 3.46, -0.11], "O125": [0.22, 2.94, -1.98], "Zr136": [-2.66, -1.72, 1.68]}}, "change of HSE06's formation energy in a cell of twice the area, eV": 0.03, "higher_forms_without_the_electronic_search": {"HSE06": [{"eV_higher": 0.04, "net_spin_moment_mu_B": 0, "new_bonds_angstrom": {"O193–H290": 0.98}, "broken_bonds_angstrom": {"Zr123–O193": 3.0}}], "r²SCAN": [{"eV_higher": 0.17, "net_spin_moment_mu_B": 0, "new_bonds_angstrom": {"O288–H290": 0.98}}, {"eV_higher": 0.21, "net_spin_moment_mu_B": 0, "new_bonds_angstrom": {"O128–H290": 1.02}, "broken_bonds_angstrom": {"Zr123–O193": 3.07}}]}}, {"charge": "−1", "formation_energy_eV": {"HSE06": 0.76, "HISS": 0.91, "r²SCAN": 0.48}, "in_HSE06": {"net_spin_moment_mu_B": 0, "atoms": [{"atom": "H290", "bonds_angstrom": {"Zr283": 2.041, "Zr174": 2.053, "Zr204": 2.373}, "bond_angles_degrees": [103.0, 127.4, 129.0], "iao_charge": -0.32}, {"atom": "O173", "bonds_angstrom": {"Si135": 1.613, "Zr140": 1.973}, "bond_angles_degrees": [150.2], "iao_charge": -0.86, "iao_charge_in_the_clean_stack": -0.86}, {"atom": "Zr208", "bonds_angstrom": {"O128": 2.047, "O286": 2.14, "O256": 2.158, "O125": 2.165, "O277": 2.175, "O273": 2.206, "O200": 2.277}, "iao_charge": 1.59, "iao_charge_in_the_clean_stack": 1.58}, {"atom": "Zr174", "bonds_angstrom": {"O125": 2.016, "O172": 2.039, "O270": 2.04, "H290": 2.053, "O193": 2.066, "O263": 2.452}, "iao_charge": 1.57, "iao_charge_in_the_clean_stack": 1.63}, {"atom": "O279", "bonds_angstrom": {"Zr274": 1.999, "Zr148": 2.118, "Zr283": 2.289}, "bond_angles_degrees": [100.2, 126.5, 133.3], "iao_charge": -0.78, "iao_charge_in_the_clean_stack": -0.84}, {"atom": "Zr239", "bonds_angstrom": {"O241": 1.977, "O231": 1.989, "O215": 2.076, "O256": 2.099, "O132": 2.19}, "iao_charge": 1.68, "iao_charge_in_the_clean_stack": 1.67}, {"atom": "O273", "bonds_angstrom": {"Zr283": 2.039, "Zr274": 2.157, "Zr208": 2.206}, "bond_angles_degrees": [102.8, 103.5, 144.2], "iao_charge": -0.81, "iao_charge_in_the_clean_stack": -0.83}], "new_bonds_angstrom": {"Zr174–H290": 2.05, "Zr204–H290": 2.37, "Zr283–H290": 2.04}, "broken_bonds_angstrom": {"O173–Zr208": 2.92, "Zr174–O279": 2.92, "Zr239–O273": 2.9}, "largest_move_of_a_host_atom_angstrom": {"within 5 Å": 0.48, "beyond": 0.35}, "localised_orbitals": [{"eV": -2.84, "spin": "both", "filling": 1.0, "share_on_the_near_atoms": 0.76, "largest_shares": {"H290": 0.31, "O193": 0.13, "O279": 0.08, "O137": 0.08}}], "included_correction_for_periodic_images_eV": -0.16, "near_atoms_angstrom": {"O142": [0.72, -0.94, -0.54], "O193": [0.91, 1.49, 0.86], "O288": [-0.82, -0.66, 1.97], "Zr123": [2.4, 0.36, -0.08], "Zr255": [-0.99, -1.29, -1.88], "Zr168": [0.52, -2.23, 1.05], "O238": [-2.28, -1.22, -0.34], "Zr204": [-0.28, 1.27, 2.49], "O277": [-0.11, 0.4, -2.83], "O128": [-2.35, 1.45, -0.84], "H290": [-0.96, 2.64, 0.67], "O247": [2.11, -1.1, 1.71], "O196": [-0.44, -3.2, -0.89], "Zr174": [0.82, 3.33, -0.07], "O265": [2.76, 0.21, -2.12], "O125": [0.31, 2.9, -1.98], "Zr136": [-2.6, -1.74, 1.7], "Zr208": [-1.55, 2.02, -2.63], "O270": [2.69, 2.57, -0.4], "O200": [-2.59, 0.02, -2.95], "Zr283": [-2.86, 3.2, 0.18], "O273": [-2.13, 3.88, -1.6], "O172": [1.21, 4.81, 1.28], "O279": [-1.48, 4.97, 0.62], "O286": [-0.6, 2.98, -4.29], "Zr274": [-1.52, -4.99, -1.15], "Si135": [-2.96, -0.01, -4.59], "O263": [0.51, 5.37, -1.4], "O256": [-3.33, 2.78, -3.6], "O173": [-1.9, 0.96, -5.33], "Zr148": [-0.44, -5.28, 2.36], "Zr140": [-0.05, 1.57, -5.61], "O215": [-1.2, -5.39, -3.36], "Zr239": [-2.9, 4.72, -4.27], "O132": [-3.18, -4.07, -4.81], "O231": [-4.35, -5.41, -3.14], "O241": [-3.05, 4.26, -6.18]}}, "change of HSE06's formation energy in a cell of twice the area, eV": 0.04, "higher_forms_without_the_electronic_search": {"HSE06": [{"eV_higher": 0.08, "net_spin_moment_mu_B": 0, "new_bonds_angstrom": {"O124–Zr150": 2.61, "Zr136–H290": 1.99, "O165–Zr274": 2.23, "Zr204–H290": 2.11}, "broken_bonds_angstrom": {"Zr136–O165": 3.2}}], "r²SCAN": [{"eV_higher": 0.04, "net_spin_moment_mu_B": 0, "new_bonds_angstrom": {"Zr123–H290": 2.02, "Zr174–H290": 2.33, "O193–Zr283": 2.21, "Zr204–H290": 2.07}, "broken_bonds_angstrom": {"Zr123–O193": 3.96, "Zr174–O279": 2.94}}, {"eV_higher": 0.69, "net_spin_moment_mu_B": 0, "new_bonds_angstrom": {"Zr140–O277": 2.16, "Zr208–H290": 1.93, "Zr255–H290": 1.92}, "broken_bonds_angstrom": {"O173–Zr208": 3.09}}, {"eV_higher": 1.3, "net_spin_moment_mu_B": 0, "new_bonds_angstrom": {"Zr123–H290": 1.88, "O165–Zr274": 2.29, "Zr174–H290": 1.99}, "broken_bonds_angstrom": {"Zr136–O165": 2.96}}]}}], "charges_tried_and_not_held": {"HSE06": {"0": "the charge or a change of bonds went elsewhere in the stack"}, "r²SCAN": {"0": "a hole lay in the stack's own filled states, wholly or in part"}}, "agreement_of_the_functionals": {"formation_energies_of_one_sign": "2 of 2"}, "run_times": ["r²SCAN relaxation in our DFT code, 20 runs (289 to 290 atoms): 106 to 4,057 s each on 16 vCPUs (AMD EPYC, Intel Xeon).", "search of the defect's forms with the learned potential PET-MAD, 2 runs (290 atoms): 347 to 461 s each on 16 vCPUs (AMD EPYC).", "r²SCAN single point with a search for lower states in our DFT code, 3 runs (289 to 290 atoms): 267 to 354 s each on 16 vCPUs (AMD EPYC).", "r²SCAN rough single points on the proposed forms in our DFT code, 6 runs (290 atoms): 95 to 651 s each on 16 vCPUs (AMD EPYC, Intel Xeon).", "relaxations with a learned potential, and not DFT, 4 runs (290 atoms): 6 to 13 s each on one shared H100.", "HSE06 relaxation in our DFT code, 6 runs (289 to 290 atoms): 403 to 2,571 s each on 32 vCPUs (AMD EPYC, Intel Xeon).", "HSE06 single point with a search for lower states in our DFT code, 3 runs (289 to 290 atoms): 1,065 to 3,558 s each on 32 vCPUs (AMD EPYC, Intel Xeon).", "HISS single point with a search for lower states in our DFT code, 2 runs (290 atoms): 78 to 80 s each on one H100.", "HISS single point with a search for lower states in our DFT code (289 atoms): 1,199 s on 32 vCPUs (AMD EPYC).", "TASK single point with a search for lower states in our DFT code, 2 runs (290 atoms): 18 s each on one H100.", "TASK single point with a search for lower states in our DFT code (289 atoms): 371 s on 16 vCPUs (AMD EPYC).", "r²SCAN relaxation in our DFT code (289 atoms): 18 s on one H100.", "HSE06 relaxation in our DFT code, 3 runs (578 to 579 atoms): 58 to 68 s each on one H100."]}